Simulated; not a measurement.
{"formula": "Ba2In3PaTe6", "space_group": "C2/m", "property": "electric field gradients and quadrupole couplings", "method": {"name": "r²SCAN+rVV10", "program": "dft", "known_error": "In our tests on 74 crystals, 83 quadrupole couplings of various elements lay typically 10% from the measured ones, and within 25% four times in five, though small ones can be far off."}, "notes": ["The gradients are for atoms at rest. Vzz is the tensor's principal value of largest size. A coupling is the size of eQVzz/h, for the isotope's tabulated quadrupole moment Q (Stone, IAEA, INDC(NDS)-0833, 2021). A site's number counts its element's sites in the structure's order.", "Spin–orbit coupling is left out, which can move the gradients at and beside In, Pa and Te. In our tests it moved some heavy elements' by next to nothing, and Bi's in Bi₂Se₃ by over half.", "The remaining notes are on the crystal's structure and ground state.", "Few compounds of Pa have been made, so a missing competing phase is likelier than usual.", "Without spin–orbit coupling, a narrow gap in r²SCAN+rVV10 of a compound of Sb, Te, Hg or Tl can be too wide as well as too narrow.", "With spin–orbit coupling a gap in r²SCAN+rVV10 is usually too narrow, so it needn't be nearer the real one than the gap without."], "caution": "Some of these results are doubtful; see the notes after them.", "structure": {"cell": {"a": 8.293, "b": 14.218, "c": 8.212, "beta": 109.07}, "sites": [["Ba", "4g", 0, 0.1661, 0], ["In", "2c", 0, 0, 0.5], ["In", "4h", 0, 0.335, 0.5], ["Pa", "2b", 0, 0.5, 0], ["Te", "4i", 0.2883, 0, 0.2438], ["Te", "8j", 0.2237, 0.3545, 0.233]], "relaxed_in": "r²SCAN+rVV10", "starting_structure": "a calculated one from the Alexandria database"}, "values": {"sites": {"Ba": {"Vzz_1e21_V_per_m2": 2.85, "asymmetry": 0.52, "isotope": "137Ba", "quadrupole_coupling_size_MHz": 16.3, "highest_NQR_line_MHz": 8.5}, "In1": {"Vzz_1e21_V_per_m2": 7.01, "asymmetry": 0.04, "Vzz_axis": "towards a neighbouring Te", "isotope": "115In", "quadrupole_coupling_size_MHz": 131, "highest_NQR_line_MHz": 21.8}, "In2": {"Vzz_1e21_V_per_m2": -2.15, "asymmetry": 0.63, "Vzz_axis": "towards a neighbouring Te", "isotope": "115In", "quadrupole_coupling_size_MHz": 40.2, "highest_NQR_line_MHz": 6.48}, "Pa": {"Vzz_1e21_V_per_m2": null}, "Te1": {"Vzz_1e21_V_per_m2": -5.02, "asymmetry": 0.14}, "Te2": {"Vzz_1e21_V_per_m2": -6.22, "asymmetry": 0.1}}}, "ground_state": {"method": "r²SCAN+rVV10", "program": "dft", "energy_above_hull_meV_per_atom": 88, "magnetic_order": "none"}, "notes_on_the_results": {"notes": ["In 10²¹ V/m², Vzz comes out as −10.8 (asymmetry 0.81) at Pa. That isn't given as a value, since the f shell may be partly filled, and this calculation can't be relied on for which of its orbitals are filled.", "By Löwdin's projections, In1's p orbital along the axis of Vzz holds 0.31 electrons, and the two across it 0.41 each on average; In2's p orbital along the axis of Vzz holds 0.41 electrons, and the two across it 0.38 each on average. These counts move charge from anions to cations, so they compare only between sites with like neighbours, and to about 0.03 electron. In our tests an imbalance of under 0.2 electron followed the gradient poorly.", "Where the asymmetry is near 1, Vzz's sign and axis say little."]}, "run_times": {"this_property": ["r²SCAN+rVV10 single point with electric field gradients (12 atoms, 100 k-points): 37 s on 16 vCPUs (Intel Xeon).", "r²SCAN+rVV10 single point (12 atoms, 100 k-points): 32 s on 16 vCPUs (Intel Xeon).", "Together these used 18 vCPU-minutes."]}}